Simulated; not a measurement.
{"formula": "Ca4MgB3N6", "space_group": "Im-3m", "property": "electric field gradients and quadrupole couplings", "method": {"name": "r²SCAN", "program": "dft", "known_error": "In our tests on 74 crystals, 83 quadrupole couplings of various elements lay typically 10% from the measured ones, and within 25% four times in five, though small ones can be far off."}, "notes": ["The gradients are for atoms at rest. Vzz is the tensor's principal value of largest size. A coupling is the size of eQVzz/h, for the isotope's tabulated quadrupole moment Q (Stone, IAEA, INDC(NDS)-0833, 2021)."], "caution": "Some of these results are doubtful; see the notes after them.", "values": {"sites": {"Ca": {"Vzz_1e21_V_per_m2": -3.11, "asymmetry": 0.0, "isotope": "43Ca", "quadrupole_coupling_size_MHz": 3.07, "highest_NQR_line_MHz": 0.657}, "Mg": {"Vzz_1e21_V_per_m2": 0.0}, "B": {"Vzz_1e21_V_per_m2": -3.45, "asymmetry": 0.0, "Vzz_axis": "along ⟨100⟩ (towards a neighbouring N)", "isotope": "11B", "quadrupole_coupling_size_MHz": 3.38, "highest_NQR_line_MHz": 1.69}, "N": {"Vzz_1e21_V_per_m2": -0.53, "asymmetry": 0.0, "isotope": "14N", "quadrupole_coupling_size_MHz": 0.262, "highest_NQR_line_MHz": 0.197}}}, "structure": {"cell": {"a": 7.111}, "sites": [["Ca", "8c", 0.25, 0.25, 0.25], ["Mg", "2a", 0, 0, 0], ["B", "6b", 0, 0.5, 0.5], ["N", "12e", 0.3109, 0, 0]], "relaxed_in": "r²SCAN", "starting_structure": "a guess, made by putting other elements into another crystal's structure, and relaxing or resizing it with learned potentials"}, "ground_state": {"method": "r²SCAN", "program": "dft", "energy_above_hull_meV_per_atom": 33, "magnetic_order": "none"}, "notes_on_the_results": {"notes": ["Among the atoms of B, Vzz lies along 3 different directions.", "By Löwdin's projections, B's p orbital along the axis of Vzz holds 0.81 electrons, and the two across it 0.68 each on average. These counts move charge from anions to cations, so they compare only between sites with like neighbours, and to about 0.03 electron. In our tests an imbalance of under 0.2 electron followed the gradient poorly.", "At Ca and N, a coarser mesh of k-points may change the gradient by up to a quarter, or by 0.04 × 10²¹ V/m² where it is small.", "The remaining notes are on the crystal's structure and ground state.", "The ground state's Fermi level lies about 1.1 eV above a gap of about 2.9 eV, with 1 electron between them for every 14 atoms."]}, "run_times": {"this_property": ["r²SCAN single point with electric field gradients, 2 runs (14 atoms): 8 s (8×8×8 k-mesh) and 12 s (11×11×11 k-mesh) on 4 vCPUs (AMD EPYC).", "r²SCAN single point (14 atoms, 8×8×8 k-mesh): 11 s on 4 vCPUs (AMD EPYC).", "Together these used 2.1 vCPU-minutes."]}}